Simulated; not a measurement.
{"formula": "Nd2Ir2O7", "space_group": "Fd-3m", "property": "magnetic moments under pressure", "method": {"name": "r²SCAN, from cells of slightly less and more volume with the shape and atoms relaxed, at 0 K", "program": "our DFT code", "known_error": "In our tests of r²SCAN on three strongly magnetic metals, the net moment's fall with pressure was within 12% of the measured one in two of them, but three times too small in YFe₂, and in 29 crystals whose d ln m/d ln V was 1 or more, another meta-GGA found no magnetic order in half, and typically differed by a factor of two in the rest; none of those tests used our PAW files with 4f in the core."}, "notes": ["The values leave out spin–orbit coupling.", "The remaining notes are on the crystal's structure and ground state.", "Nd is calculated as trivalent, with its 4f electrons held in the core, so their moment and levels are left out. Its PAW file is pslibrary's, regenerated with an added f projector that was set by agreement with VASP.", "Without a U, r²SCAN can turn an insulating oxide or halide with moments into a metal.", "The ground state's values with spin–orbit coupling are our DFT code's without it, plus the changes that VASP finds in r²SCAN, since our DFT code can't add it with our PAW files that hold 4f electrons in the core.", "The magnetic orders were compared without spin–orbit coupling, which is strong on Ir, and can change which is lowest.", "r²SCAN can give a metal moments that are too large, or that the real one lacks, and can choose the wrong order."], "caution": "The crystal's structure or ground state is in some doubt; see the notes after the results.", "values": {"log_moment_slope_with_log_volume": null, "hydrostatic_bulk_modulus_GPa": 210}, "structure": {"origin_choice": 2, "cell": {"a": 10.39}, "sites": [["Nd", "16c", 0, 0, 0], ["Ir", "16d", 0.5, 0.5, 0.5], ["O", "8a", 0.125, 0.125, 0.125], ["O", "48f", 0.4187, 0.125, 0.125]], "relaxed_in": "r²SCAN", "starting_structure": "a calculated one from the Materials Project"}, "ground_state": {"method": "r²SCAN", "program": "our DFT code", "energy_above_hull_meV_per_atom": 0, "magnetic_order_without_4f_moments": "antiferromagnetic"}, "notes_on_the_results": {"notes": ["With 2% less and more volume (steps of 0.02 in ln V), and the shape and atoms relaxed, in the same magnetic order, the pressure changes by +4.39 and −4.01 GPa, which is a bulk modulus of 210 GPa.", "The remaining notes are on the crystal's structure and ground state.", "The Ir ions lie on a symmetry axis and, by a rough count from the net moment, may have their d level partly filled, and no run started from a Jahn–Teller distortion that alternates from ion to ion. So r²SCAN could have missed a gap that needs such a distortion, or an order of the orbitals or charges.", "In its magnetic order, a distortion strains the crystal by up to 0.3%, which is averaged out in the structure that is given.", "Spin–orbit coupling takes the ground state's density of states at the Fermi level from 0.20 to 0.33 per eV per atom.", "Spin–orbit coupling takes the ground state's largest spin moment from 0.46 to 0.29 μB, as VASP has it in r²SCAN."]}, "run_times": {"this_property": ["Our DFT code, r²SCAN relaxation in a fixed cell, 5 runs (44 atoms, 196 k-points, spin-polarised): from 74 s to 2.9 min (both of those: 3 steps) on 16 vCPUs (Intel Xeon), summing to 10 min."]}}